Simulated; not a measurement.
{"formula": "Ti6CN3", "space_group": "P2_1/m", "property": "Bader charges", "method": {"name": "r²SCAN, with Bader's analysis of the density", "program": "our DFT code", "known_error": "In our tests on over 100 crystals, our DFT code's and VASP's mean charges of an element differed by 0.01 e in the median, and by about 0.3 e at most, in perchlorates, where our DFT code's match a calculation with all the electrons."}, "notes": ["Sites are numbered by element in the order of the structure's list, and are given only where an element's atoms differ by 0.05 e or more.", "A Bader charge is not an oxidation state: in a salt it's usually smaller, and in an alloy it also counts how the atoms share the space.", "Our own script averages the atoms' charges, and gives any maximum of the density on a bond between two like atoms of a non-metal or metalloid to those atoms.", "Electrons between the atoms, as in an electride, count as an atom's unless the density has a maximum there."], "values": {"mean_charges_e": {"Ti": 1.28, "C": -2.06, "N": -1.88}, "charges_of_unlike_sites_e": {"Ti1": 1.39, "Ti2": 1.37, "Ti3": 1.48, "Ti4": 1.37, "Ti5": 1.1, "Ti6": 0.98, "N1": -1.89, "N2": -1.91, "N3": -1.84}, "mean_basin_volumes_Å3": {"Ti": 10.6, "C": 13.3, "N": 11.5}}, "structure": {"cell": {"a": 8.859, "b": 2.979, "c": 9.368, "beta": 115.7}, "sites": [["Ti", "2e", 0.049, 0.25, 0.4064], ["Ti", "2e", 0.246, 0.25, 0.7584], ["Ti", "2e", 0.408, 0.25, 0.5716], ["Ti", "2e", 0.4338, 0.25, 0.1081], ["Ti", "2e", 0.764, 0.25, 0.7353], ["Ti", "2e", 0.8938, 0.25, 0.0689], ["C", "2e", 0.797, 0.25, 0.4272], ["N", "2e", 0.0175, 0.25, 0.7701], ["N", "2e", 0.415, 0.25, 0.3409], ["N", "2e", 0.6555, 0.25, 0.0684]], "relaxed_in": "r²SCAN", "starting_structure": "a calculated one from the Alexandria database"}, "ground_state": {"method": "r²SCAN", "program": "our DFT code", "energy_above_hull_meV_per_atom": 108, "magnetic_order": "none"}, "run_times": {"this_property": ["Our DFT code, r²SCAN single point with Bader charges (20 atoms, 420 k-points): 25 s on 16 vCPUs (AMD EPYC)."]}}